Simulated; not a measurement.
{"formula": "B6P", "space_group": "R-3m", "property": "the elastic constants, and the bulk, shear and Young's moduli, in a hybrid", "method": {"name": "small strains in a hybrid, starting from the crystal as relaxed in r²SCAN0", "program": "dft", "run_in": "r²SCAN0", "as_run": ["The DFT code strained the relaxed crystal in r²SCAN0. Its stresses are corrected for a coarse k-mesh by runs of r²SCAN."], "in_general": "The crystal is strained slightly along each independent direction, in the hybrid that relaxed it and its own magnetic order. Each cell's atoms are relaxed on a coarse k-mesh, and r²SCAN's change of stress on a fine one corrects for that, except in a magnetic or correlated insulator, or where a strain nearly closes r²SCAN's gap. The moduli are Hill's means at 0 K. The DFT code relaxes the crystal and each strained cell's atoms, and gives the stresses. Our own scripts combine them and fit the constants."}, "notes": ["The DFT code strained the relaxed crystal in r²SCAN0. Its stresses are corrected for a coarse k-mesh by runs of r²SCAN."], "structure": {"cell": {"a": 5.96, "c": 11.781}, "sites": [["B", "18h", 0.1044, 0.8956, 0.3826], ["B", "18h", 0.1555, 0.8445, 0.5284], ["P", "6c", 0, 0, 0.0946]], "relaxed_in": "r²SCAN0", "starting_structure": "a calculated one from the Materials Project"}, "values": {"bulk_modulus_in_GPa": 216, "shear_modulus_in_GPa": 213, "Young's_modulus_in_GPa": 480}, "notes_on_the_results": {"notes": ["Elastic constants in GPa (atoms relaxed under strains of about 1%, x along a and y in the plane of a and b): C₁₁ = 516, C₁₂ = 90.4, C₁₃ = 73.0, C₃₃ = 446, C₄₄ = 219, C₁₄ = −7.8.", "A polycrystal, by Hill's mean: bulk modulus 216 GPa, shear modulus 213 GPa, Young's modulus 480 GPa, Poisson's ratio 0.13.", "Held at r²SCAN0's lattice and not its own, and with its atoms relaxed, r²SCAN gives a bulk modulus of 215 GPa and a shear modulus of 206 GPa."]}, "run_times": {"this_calculation": ["r²SCAN relaxation in a fixed cell for the elastic constants (14 atoms, 175 k-points, 4 steps): 5 s on 4 vCPUs (AMD EPYC).", "r²SCAN relaxation in a fixed cell for the elastic constants, 4 runs (14 atoms, 175 k-points): from 4 s to 13 s (both of those: 4 steps) on 16 vCPUs, summing to 27 s.", "r²SCAN0 relaxation in a fixed cell for the elastic constants, 4 runs (14 atoms, 50 k-points): from 6 s (2 steps) to 9 s (3 steps) on 16 vCPUs (AMD EPYC), summing to 28 s.", "r²SCAN single point for the elastic constants, 8 runs (14 atoms): from 3 s (50 k-points) to 5 s (175 k-points) on 4 vCPUs (AMD EPYC), summing to 32 s.", "Together these used 17 vCPU-minutes."]}}